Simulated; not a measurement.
{"formula": "Mg30CoTiO32", "space_group": "P4/mmm", "property": "Bader charges", "method": {"name": "r²SCAN+U (U = 2.3 eV on Co and 1.4 eV on Ti), with Bader's analysis of the density", "program": "our DFT code", "known_error": "In our tests on over 100 crystals, our DFT code's and VASP's mean charges of an element differed by 0.01 e in the median, and by about 0.3 e at most, in perchlorates, where our DFT code's match a calculation with all the electrons."}, "notes": ["Sites are numbered by element in the order of the structure's list, and are given only where an element's atoms differ by 0.05 e or more.", "A Bader charge is not an oxidation state: in a salt it's usually smaller, and in an alloy it also counts how the atoms share the space.", "Our own script averages the atoms' charges, and gives any maximum of the density on a bond between two like atoms of a non-metal or metalloid to those atoms.", "The remaining notes are on the crystal's structure and ground state.", "In our tests on oxides, the gap in r²SCAN with a U missed measured ones by 0.5 eV on average, and was about as often too wide as too narrow.", "r²SCAN+U can choose the wrong magnetic order, or give one to a crystal that really has none."], "caution": "The crystal's structure or ground state is in some doubt; see the notes after the results.", "values": {"mean_charges_e": {"Mg": 1.74, "Co": 0.72, "Ti": 1.97, "O": -1.72}, "charges_of_unlike_sites_e": {"O1": -1.74, "O2": -1.59, "O3": -1.74, "O4": -1.74, "O5": -1.74, "O6": -1.7, "O7": -1.67, "O8": -1.74}, "mean_basin_volumes_Å3": {"Mg": 4.5, "Co": 10.9, "Ti": 7.9, "O": 13.9}}, "structure": {"cell": {"a": 8.435, "c": 8.42}, "sites": [["Mg", "1a", 0, 0, 0], ["Mg", "1b", 0, 0, 0.5], ["Mg", "2e", 0, 0.5, 0.5], ["Mg", "2f", 0, 0.5, 0], ["Mg", "4j", 0.2519, 0.2519, 0], ["Mg", "4k", 0.2485, 0.2485, 0.5], ["Mg", "8s", 0.2499, 0, 0.2489], ["Mg", "8t", 0.2483, 0.5, 0.2448], ["Co", "1c", 0.5, 0.5, 0], ["Ti", "1d", 0.5, 0.5, 0.5], ["O", "2g", 0, 0, 0.2509], ["O", "2h", 0.5, 0.5, 0.2666], ["O", "4i", 0, 0.5, 0.2522], ["O", "4l", 0.2487, 0, 0], ["O", "4m", 0.2499, 0, 0.5], ["O", "4n", 0.239, 0.5, 0], ["O", "4o", 0.2491, 0.5, 0.5], ["O", "8r", 0.2508, 0.2508, 0.2504]], "relaxed_in": "r²SCAN+U (U = 2.3 eV on Co and 1.4 eV on Ti)", "starting_structure": "a calculated one from the Materials Project"}, "ground_state": {"method": "r²SCAN+U", "program": "our DFT code", "energy_above_hull_meV_per_atom": 40, "magnetic_order": "ferromagnetic", "kind_of_order_is_decided_in_this_method": false}, "notes_on_the_results": {"notes": ["The remaining notes are on the crystal's structure and ground state.", "The lowest calculated mixture of competing phases rests on the fitted energy of Co, with which that metal's compounds are usually off by 0.1 eV for each of its atoms, and seldom by over 0.3. Alloys and other metal-rich compounds of Co are left out in r²SCAN+U, and one of them might lower the mixture.", "The magnetic order is undecided, since the lowest states are too close to rank with confidence.", "The gap depends on the order: in r²SCAN+U and on the same k-points, another state, with opposed spins and no net moment, has a gap that is 0.05 eV wider."]}, "run_times": {"this_property": ["Our DFT code, r²SCAN+U single point with Bader charges (64 atoms, 128 k-points, spin-polarised): 80 s on 16 vCPUs (AMD EPYC)."]}}